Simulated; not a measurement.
{"formula": "EuBiVO5", "space_group": "P-1", "property": "orbital make-up of the electronic states", "method": {"name": "r²SCAN, with Löwdin's projections of the states", "program": "our DFT code", "known_error": "In our tests on 61 crystals, our DFT code and VASP agreed within 0.05 eV on a centre and 1 point on a share nine times in ten, but another choice of orbitals often changes a share by 10 to 60% of itself, and typically moves a centre by 0.1 eV, or by 0.3 for an early metal's d and 0.7 for a metal's p."}, "notes": ["Our DFT code projects the states on free atoms' orbitals, made orthogonal by Löwdin's method, and our own script averages over energy, so counts and shares are approximate.", "A shell's centre is the mean energy of the middle 80% of its filled states, over all its element's atoms, and its marks are the means around their 10% and 90% points. Its count includes its share of the bonds, so a formally empty shell has one too.", "What a shell has below the lowest energy that is counted, as in the 2s bands of N, O and F, is left out, so its count can be short.", "Energies are from the Fermi level, and states are counted down to −12 eV, or −17 for Bi 6s. A shell may have gaps between its marks, so its centre is a mean and needn't be a level. Weight in a distant band can pull a mark far out, and the centre too.", "Densities of states are of both spins, and are converged to about 5%, except beside narrow peaks and in dips. Those at the Fermi level are averaged over about 0.1 eV, so beside a steep edge they take in its tail.", "The rest of the states lies in shells that aren't named, such as most elements' outer s, or in no orbital, as between the atoms. Most metals' empty p shells aren't projected on, so their neighbours' counts and shares take in part of that weight.", "The d shell of Eu is wide enough to take in part of the neighbours' states, so its weight in the filled states and at the Fermi level can be too high.", "These states are calculated without spin–orbit coupling, which would split Bi 6p and Eu 4f.", "The remaining notes are on the crystal's structure and ground state.", "r²SCAN can make the volume of a compound of divalent Eu 5% too small.", "r²SCAN can choose the wrong magnetic order in a metal."], "caution": "The crystal's structure or ground state is in some doubt; see the notes after the results.", "structure": {"cell": {"a": 5.729, "b": 6.984, "c": 7.125, "alpha": 104.33, "beta": 111.44, "gamma": 99.31}, "sites": [["Eu", "2i", 0.1847, 0.1089, 0.3278], ["Bi", "2i", 0.4136, 0.7446, 0.972], ["V", "2i", 0.1869, 0.6577, 0.3783], ["O", "2i", 0.0492, 0.4042, 0.2119], ["O", "2i", 0.0439, 0.2181, 0.6183], ["O", "2i", 0.2536, 0.9972, 0.9669], ["O", "2i", 0.3929, 0.6745, 0.6339], ["O", "2i", 0.3917, 0.8106, 0.3072]], "relaxed_in": "r²SCAN", "starting_structure": "a calculated one from the Open Quantum Materials Database"}, "values": {"filled_shells": {"Eu 5d": {"electrons_per_atom": 0.8, "centre_eV": -5.72, "lower_mark_eV": -7.2, "upper_mark_eV": -4.2}, "Eu 4f": {"electrons_per_atom": 6.8, "centre_eV": -0.26, "lower_mark_eV": -0.4, "upper_mark_eV": -0.1}, "Bi 6s": {"electrons_per_atom": 1.7, "centre_eV": -10.87, "lower_mark_eV": -12.6, "upper_mark_eV": -3.9}, "Bi 6p": {"electrons_per_atom": 1.3, "centre_eV": -6.31, "lower_mark_eV": -7.6, "upper_mark_eV": -3.8}, "V 3d": {"electrons_per_atom": 3.0, "centre_eV": -6.29, "lower_mark_eV": -7.3, "upper_mark_eV": -3.5}, "O 2p": {"electrons_per_atom": 4.8, "centre_eV": -5.41, "lower_mark_eV": -7.1, "upper_mark_eV": -4.1}}, "states_at_the_fermi_level_per_eV_per_atom": 0.42, "mean_states_per_eV_per_atom_in_ranges_from_the_fermi_level": {"−1.5 to 0 eV": 0.58, "−0.3 to 0 eV": 1.9, "0 to 0.3 eV": 0.28, "0 to 1.5 eV": 0.46}, "shares_at_the_fermi_level_percent": {"Eu 4f": 78, "V 3d": 13, "O 2p": 5, "Bi 6p": 2, "Eu 5d": 1, "the rest": 1}, "states_at_the_fermi_level_per_eV_per_atom_of_its_element": {"Eu 5d": 0.019, "Eu 4f": 2.6, "Bi 6s": 0.001, "Bi 6p": 0.079, "V 3d": 0.42, "O 2p": 0.034}}, "ground_state": {"method": "r²SCAN", "program": "our DFT code", "energy_above_hull_meV_per_atom": 0, "magnetic_order": "ferromagnetic", "kind_of_order_is_decided_in_this_method": false}, "notes_on_the_results": {"notes": ["Within 1.5 eV of the Fermi level the density of states, per eV and atom and averaged over about 0.1 eV, is highest (2.73) at −0.25 eV. It stays above half of that from −0.42 to −0.08 eV. Unaveraged, it is under 0.002, as in a gap or a very light band, from about −3.07 to −0.43 eV.", "The remaining notes are on the crystal's structure and ground state.", "The magnetic order is undecided, since the lowest states are too close to rank with confidence.", "r²SCAN puts europium's filled 4f states too high, which often closes a gap, and then makes its magnetic order unreliable. In that functional the crystal's electrons nearly fill whole bands, so the real one may well be a semiconductor.", "Spin–orbit coupling takes the ground state's density of states at the Fermi level from 0.42 to 0.67 per eV per atom. So large a change may come from a sharp peak, and is then unreliable."]}, "run_times": {"this_property": ["Our DFT code, r²SCAN single point with density of states (16 atoms, 252 k-points, 1,430-point k-mesh for the density of states, spin-polarised): 13 min on 16 vCPUs (Intel Xeon)."]}}